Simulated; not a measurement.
{"material": "amorphous SiO₂/largely crystalline HfO₂ with an oxide layer of 75% Tb and 25% Pr", "family": "dipole layers between amorphous silica and largely crystalline hafnia", "design": {"dopant": "Pr", "codopant": "Tb", "share": 75}, "added_cations_1e14_per_cm2": {"Pr": 1.81, "Tb": 5.44}, "method": "Learned potentials made this structure. NEP89 quenched the two films, and PET-MAD relaxed them, and then, with every mass set to 25 u, melted the middle of the stack at 5000 K, held it at 3200 K for 4.5 ps, cooled it to 1400 K in 9 ps and then to 100 K, and relaxed it. r²SCAN in our DFT code at 500 eV (PAW, Γ point, dipole correction) then relaxed it for up to 12 steps, towards 0.12 eV/Å. Atoms tagged 0 stayed where the potentials put them, and those tagged 2 moved as one body. The undoped stacks' and crystalline oxides' values were calculated beforehand in our DFT code, with the same PAW files. A threshold shift is the vacuum step of a blank, which is the same stack with a layer of HfO₂, less this stack's. The learned potential is poor for open 4f shells, so it melted La in place of Pr, and only the DFT relaxation tells the two apart. There Pr is trivalent, with its 4f electrons held in the core, so their levels are left out of the gap. The learned potential is poor for open 4f shells, so it melted Y in place of Tb, and only the DFT relaxation tells the two apart. There Tb is trivalent, with its 4f electrons held in the core, so their levels are left out of the gap.", "check_against_measurements": "This method missed its check: for six elements, differences between mean shifts were 0.32 V off, where 0.25 was allowed and predicting no change gives 0.44. That supports a large change's direction, and not its size. The other quantities are unchecked. No measured shift was compared for Pr. No measured shift was compared for Tb.", "limits": "There is no silicon channel, gate metal or fixed charge, and the layer was put at the interface by hand. The potentials have no explicit long-range electrostatics. PET-MAD's energies favour large dipoles more than r²SCAN's do, so it probably exaggerates differences between layers. The slab's free faces can set its gap. The melt's height is fixed by an assumed volume for each oxide, which the added thickness mostly repeats.", "note": "This is one small glass. Its step scatters from glass to glass by 0.6 to 1.2 V, depending on the layer, so only the mean of many is a prediction. A state's shares are as our DFT code divides it among the atoms, and another division would give other shares.", "caution": "Some of these results are doubtful; see the notes after them.", "zero_of_the_shifts": "The blank only adds HfO₂ to HfO₂, which should shift nothing, yet its vacuum step lies 0.26 ± 0.05 V from that of the stack with no layer, for an unknown cause. So the zero of these shifts is unsure by about that much, and those from the blank were mostly more negative than the measured ones.", "threshold_shift_of_all_cells_V": {"mean": -0.464, "standard_error": 0.074, "cells": 128, "mean_from_the_stack_with_no_layer": -0.199}, "r2SCAN": {"vacuum_step_hafnia_less_silica_eV": -1.32, "slab_gap_eV": 4.193, "highest_filled_state_shares": {"Si": 0.02, "O": 0.95, "Hf": 0.02, "Tb": 0.01, "Pr": 0.01}, "lowest_empty_state_shares": {"Si": 0.0, "O": 0.4, "Hf": 0.59, "Tb": 0.01, "Pr": 0.0}, "threshold_shift_V": -0.053, "largest_force_left_eV_per_angstrom": 0.079, "dopants": {"Pr": {"effective_coordination_number": 5.05, "oxygen_bond_angstrom": 2.396, "share_of_its_oxygens_on_Si": 0.55, "share_of_its_oxygens_on_Hf": 0.45}, "Tb": {"effective_coordination_number": 5.24, "oxygen_bond_angstrom": 2.296, "share_of_its_oxygens_on_Si": 0.56, "share_of_its_oxygens_on_Hf": 0.56}}, "Si_O_Si_bridges": 39, "oxygens_on_one_Si": 18, "O_O_bonds": 0}, "structure_from_the_learned_potentials": {"cell_angstrom": [10.5, 10.5, 29.0], "elements": "Si Si Si O Si O Si O O O O Si Si Si Si O O Si O Si Si O O Si O Si O O Si O O Si O Si O Si Si O Si Si Si O O O O O O O O Si O O O O Si O O O O O O O O O O O O O O O O O O Hf Hf O O O O O O O O O Hf O O O O O O O O Hf O O O Hf O Hf O O Hf O Hf Hf Hf O O O Hf O O Hf Hf O O Hf O O Hf Hf O O O Hf Hf O O Hf Hf O Hf O O O O Hf Hf O O Hf O O O O O Tb Pr O O O O O O O O Tb Tb Pr O Tb Tb Tb", "tags": "10111100011101110101110110100110100001000111000001010100100100000101011121111211211122212221211122121122112222222211222211212111121121211212122111111111111111111111", "positions_angstrom": [[3.969, 0.949, 11.4], [4.583, 10.281, 6.045], [4.418, 6.178, 10.466], [8.786, 9.67, 12.001], [8.914, 8.019, 11.888], [7.014, 3.465, 10.13], [7.96, 3.932, 8.431], [3.571, 0.845, 5.288], [2.392, 4.998, 7.55], [4.138, 3.448, 17.832], [5.683, 6.768, 9.619], [6.773, 6.808, 13.611], [2.43, 1.911, 5.804], [3.362, 3.78, 16.418], [5.398, 3.204, 10.119], [3.284, 0.749, 9.917], [4.439, 0.126, 7.648], [7.325, 2.677, 15.433], [9.932, 1.533, 7.304], [9.508, 6.022, 13.965], [9.269, 0.596, 11.258], [2.362, 4.198, 13.611], [4.771, 2.489, 8.826], [1.393, 0.483, 12.731], [4.612, 4.552, 10.568], [3.667, 1.329, 8.45], [3.088, 6.509, 9.646], [2.744, 3.464, 5.376], [8.448, 7.494, 6.602], [6.116, 5.357, 13.211], [8.86, 2.079, 15.35], [3.612, 7.319, 6.333], [1.757, 9.445, 12.941], [7.721, 10.218, 5.864], [0.664, 5.128, 5.684], [2.115, 6.365, 8.381], [6.062, 6.389, 8.071], [0.345, 0.748, 11.502], [2.249, 4.91, 5.925], [8.604, 1.15, 8.158], [9.87, 1.815, 5.7], [4.788, 10.193, 12.016], [9.444, 7.781, 10.415], [8.626, 5.448, 9.658], [9.361, 3.34, 5.363], [0.924, 1.578, 5.235], [7.606, 2.42, 7.973], [9.434, 7.773, 7.88], [8.337, 8.736, 5.562], [9.592, 6.696, 9.2], [4.711, 6.505, 7.211], [3.054, 2.386, 15.665], [7.852, 10.403, 7.477], [8.345, 1.617, 12.082], [9.651, 4.77, 6.106], [9.295, 4.494, 7.679], [0.649, 6.283, 9.029], [6.132, 10.405, 5.519], [3.072, 6.178, 5.276], [0.119, 5.815, 15.104], [4.128, 8.732, 5.746], [7.008, 7.414, 7.296], [8.808, 6.131, 5.772], [6.715, 4.896, 8.06], [2.352, 7.602, 7.342], [3.027, 6.892, 14.42], [8.712, 0.802, 5.121], [2.742, 1.342, 12.373], [2.51, 1.845, 7.432], [8.962, 0.755, 9.678], [9.899, 7.273, 12.957], [4.166, 6.701, 11.981], [8.686, 1.743, 23.806], [3.882, 7.042, 19.551], [8.174, 10.338, 19.734], [5.094, 2.16, 11.359], [5.777, 7.828, 14.371], [8.655, 3.494, 21.852], [9.644, 3.526, 18.265], [6.699, 2.509, 13.905], [1.001, 8.729, 23.879], [4.628, 8.83, 20.249], [4.744, 7.203, 17.794], [2.441, 5.542, 19.286], [4.81, 5.231, 22.336], [8.689, 8.736, 23.815], [8.653, 10.483, 21.86], [2.413, 8.45, 19.164], [5.93, 3.485, 22.039], [3.44, 1.736, 23.818], [8.658, 6.994, 21.85], [4.337, 1.738, 20.033], [0.685, 6.988, 22.05], [3.454, 3.703, 19.744], [7.452, 5.317, 19.697], [9.995, 5.39, 20.192], [3.441, 8.727, 23.806], [7.399, 6.985, 23.432], [1.588, 3.158, 19.22], [10.065, 5.24, 22.337], [9.638, 1.693, 20.223], [1.488, 0.261, 19.208], [7.394, 3.489, 23.432], [3.406, 6.965, 21.858], [8.366, 7.075, 19.697], [3.382, 10.319, 19.724], [10.066, 8.734, 22.349], [3.4, 10.488, 21.861], [3.401, 3.476, 21.852], [3.439, 5.222, 23.812], [10.066, 1.737, 22.344], [0.999, 1.738, 23.874], [0.996, 5.237, 23.87], [7.397, 10.487, 23.44], [2.731, 0.438, 16.167], [1.271, 9.281, 16.482], [0.678, 3.487, 22.053], [2.15, 10.483, 23.449], [6.25, 8.732, 23.864], [0.679, 10.484, 22.066], [8.183, 3.409, 19.757], [3.915, 5.318, 13.663], [6.244, 5.236, 23.861], [3.947, 9.994, 15.02], [8.686, 5.244, 23.803], [0.616, 5.014, 18.642], [5.799, 1.558, 18.239], [6.723, 3.312, 18.384], [3.935, 0.364, 17.798], [2.149, 6.979, 23.443], [0.601, 8.936, 18.505], [9.888, 8.68, 20.091], [4.809, 1.736, 22.342], [0.376, 6.936, 17.92], [6.247, 1.742, 23.865], [7.12, 1.558, 19.94], [7.739, 7.327, 17.754], [4.817, 8.731, 22.339], [0.275, 1.771, 18.549], [5.925, 10.486, 22.055], [6.736, 10.281, 18.169], [2.15, 3.483, 23.441], [5.931, 6.981, 22.041], [4.73, 5.22, 20.197], [1.903, 4.571, 16.648], [7.312, 8.633, 20.188], [0.776, 1.108, 14.111], [1.655, 6.932, 16.024], [6.764, 0.224, 13.444], [8.068, 6.517, 14.569], [4.374, 4.75, 15.602], [9.585, 10.443, 18.057], [7.395, 7.533, 12.259], [9.425, 4.552, 13.265], [7.842, 9.739, 15.224], [6.315, 1.706, 16.292], [0.839, 1.571, 16.643], [6.464, 8.715, 16.668], [3.717, 8.643, 13.268], [6.309, 5.319, 17.402], [7.393, 4.206, 15.836], [0.741, 3.353, 14.775], [9.779, 0.182, 15.697], [7.63, 3.725, 12.339]]}, "structure_after_r2SCAN": {"cell_angstrom": [10.5, 10.5, 29.0], "elements": "Si Si Si O Si O Si O O O O Si Si Si Si O O Si O Si Si O O Si O Si O O Si O O Si O Si O Si Si O Si Si Si O O O O O O O O Si O O O O Si O O O O O O O O O O O O O O O O O O Hf Hf O O O O O O O O O Hf O O O O O O O O Hf O O O Hf O Hf O O Hf O Hf Hf Hf O O O Hf O O Hf Hf O O Hf O O Hf Hf O O O Hf Hf O O Hf Hf O Hf O O O O Hf Hf O O Hf O O O O O Tb Pr O O O O O O O O Tb Tb Pr O Tb Tb Tb", "tags": "10111100011101110101110110100110100001000111000001010100100100000101011121111211211122212221211122121122112222222211222211212111121121211212122111111111111111111111", "positions_angstrom": [[4.099, 1.01, 11.356], [4.583, 10.281, 6.045], [4.461, 6.209, 10.434], [8.927, 9.862, 12.0], [9.05, 8.214, 11.868], [7.1, 3.508, 10.049], [7.96, 3.932, 8.431], [3.571, 0.845, 5.288], [2.392, 4.998, 7.55], [4.344, 3.687, 17.732], [5.714, 6.819, 9.6], [6.912, 6.995, 13.542], [2.43, 1.911, 5.804], [3.559, 4.003, 16.325], [5.474, 3.238, 10.067], [3.336, 0.75, 9.926], [4.439, 0.126, 7.648], [7.549, 2.96, 15.311], [9.932, 1.533, 7.304], [9.657, 6.251, 13.951], [9.412, 0.762, 11.228], [2.516, 4.353, 13.532], [4.771, 2.489, 8.826], [1.544, 0.623, 12.67], [4.719, 4.59, 10.559], [3.667, 1.329, 8.45], [3.11, 6.471, 9.632], [2.744, 3.464, 5.376], [8.448, 7.494, 6.602], [6.284, 5.546, 13.106], [9.091, 2.363, 15.21], [3.612, 7.319, 6.333], [1.885, 9.578, 12.835], [7.721, 10.218, 5.864], [0.664, 5.128, 5.684], [2.115, 6.365, 8.381], [6.062, 6.389, 8.071], [0.492, 0.93, 11.448], [2.249, 4.91, 5.925], [8.604, 1.15, 8.158], [9.87, 1.815, 5.7], [4.966, 10.28, 11.949], [9.556, 7.923, 10.395], [8.666, 5.54, 9.715], [9.361, 3.34, 5.363], [0.924, 1.578, 5.235], [7.606, 2.42, 7.973], [9.434, 7.773, 7.88], [8.337, 8.736, 5.562], [9.625, 6.774, 9.234], [4.711, 6.505, 7.211], [3.254, 2.607, 15.577], [7.852, 10.403, 7.477], [8.512, 1.834, 12.006], [9.651, 4.77, 6.106], [9.295, 4.494, 7.679], [0.661, 6.303, 9.038], [6.132, 10.405, 5.519], [3.072, 6.178, 5.276], [0.253, 6.052, 15.106], [4.128, 8.732, 5.746], [7.008, 7.414, 7.296], [8.808, 6.131, 5.772], [6.715, 4.896, 8.06], [2.352, 7.602, 7.342], [3.16, 7.023, 14.341], [8.712, 0.802, 5.121], [2.916, 1.46, 12.352], [2.51, 1.845, 7.432], [9.025, 0.786, 9.663], [10.045, 7.508, 12.949], [4.243, 6.798, 11.917], [8.873, 2.028, 23.668], [4.062, 7.315, 19.415], [8.354, 10.61, 19.603], [5.236, 2.2, 11.314], [5.89, 7.98, 14.305], [8.843, 3.779, 21.713], [9.843, 3.792, 18.119], [6.9, 2.796, 13.791], [1.189, 9.014, 23.741], [4.811, 9.103, 20.107], [4.879, 7.432, 17.639], [2.618, 5.814, 19.167], [4.998, 5.516, 22.198], [8.877, 9.02, 23.677], [8.84, 10.767, 21.721], [2.606, 8.722, 19.009], [6.118, 3.77, 21.901], [3.628, 2.021, 23.68], [8.846, 7.278, 21.712], [4.529, 2.008, 19.911], [0.873, 7.273, 21.912], [3.641, 3.98, 19.622], [7.658, 5.606, 19.545], [10.178, 5.63, 20.076], [3.629, 9.011, 23.668], [7.587, 7.269, 23.294], [1.782, 3.424, 19.107], [10.253, 5.524, 22.199], [9.825, 1.982, 20.09], [1.674, 0.53, 19.11], [7.582, 3.774, 23.294], [3.594, 7.25, 21.72], [8.584, 7.352, 19.524], [3.571, 10.595, 19.586], [10.253, 9.019, 22.211], [3.588, 10.773, 21.723], [3.589, 3.761, 21.714], [3.627, 5.507, 23.674], [10.254, 2.022, 22.206], [1.186, 2.022, 23.736], [1.184, 5.522, 23.732], [7.585, 10.771, 23.302], [2.894, 0.673, 16.042], [1.434, 9.521, 16.379], [0.866, 3.772, 21.915], [2.338, 10.768, 23.311], [6.438, 9.017, 23.725], [0.867, 10.769, 21.928], [8.384, 3.685, 19.621], [4.062, 5.455, 13.59], [6.432, 5.52, 23.723], [4.112, 10.184, 14.926], [8.874, 5.528, 23.664], [0.795, 5.272, 18.53], [5.997, 1.838, 18.12], [6.918, 3.588, 18.281], [4.118, 0.625, 17.661], [2.337, 7.264, 23.304], [0.788, 9.219, 18.399], [10.079, 8.974, 19.978], [4.997, 2.021, 22.204], [0.485, 7.207, 17.868], [6.435, 2.027, 23.727], [7.31, 1.83, 19.825], [7.868, 7.595, 17.608], [5.005, 9.015, 22.201], [0.476, 2.044, 18.434], [6.112, 10.771, 21.917], [6.919, 10.554, 18.047], [2.337, 3.768, 23.302], [6.119, 7.266, 21.903], [4.921, 5.502, 20.051], [2.107, 4.802, 16.562], [7.516, 8.891, 20.038], [0.97, 1.249, 14.062], [1.841, 7.183, 15.974], [6.881, 0.521, 13.312], [8.203, 6.752, 14.515], [4.586, 4.96, 15.517], [9.77, 10.718, 17.937], [7.531, 7.723, 12.197], [9.603, 4.8, 13.213], [7.93, 10.024, 15.088], [6.547, 1.998, 16.183], [1.018, 1.831, 16.531], [6.553, 8.987, 16.532], [3.858, 8.77, 13.198], [6.497, 5.588, 17.303], [7.621, 4.479, 15.734], [0.864, 3.557, 14.739], [9.901, 0.396, 15.596], [7.834, 4.006, 12.198]]}, "notes_on_the_results": {"known_limit": "Where our DFT code holds a lanthanide's 4f shell in the core, it uses pslibrary's PAW files with an added f projector. That projector was set by agreement with VASP, so a repeat in VASP isn't wholly independent. "}, "run_times": ["melt and quench of 2 cells with the learned potential PET-MAD, 64 runs (164 atoms): 2,642 to 5,636 s each on 4 vCPUs (AMD EPYC, Intel Xeon).", "r²SCAN relaxation in our DFT code, 128 runs (164 atoms): 145 to 1,518 s each on 16 vCPUs (AMD EPYC, Intel Xeon).", "HSE06 single point in our DFT code, 4 runs (164 atoms): 459 to 726 s each on 16 vCPUs (AMD EPYC)."]}